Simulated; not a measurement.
{"formula": "LaMgCu2", "space_group": "P6_3/mmc", "property": "electric field gradients and quadrupole couplings", "method": {"name": "r²SCAN", "program": "dft", "known_error": "In our tests on 74 crystals, 83 quadrupole couplings of various elements lay typically 10% from the measured ones, and within 25% four times in five, though small ones can be far off."}, "notes": ["The gradients are for atoms at rest. Vzz is the tensor's principal value of largest size. A coupling is the size of eQVzz/h, for the isotope's tabulated quadrupole moment Q (Stone, IAEA, INDC(NDS)-0833, 2021)."], "caution": "Some of these results are doubtful; see the notes after them.", "values": {"sites": {"La": {"Vzz_1e21_V_per_m2": -3.08, "asymmetry": 0.0, "isotope": "139La", "quadrupole_coupling_size_MHz": 15.4, "highest_NQR_line_MHz": 3.29}, "Mg": {"Vzz_1e21_V_per_m2": 2.7, "asymmetry": 0.0, "isotope": "25Mg", "quadrupole_coupling_size_MHz": 13.0, "highest_NQR_line_MHz": 3.9}, "Cu": {"Vzz_1e21_V_per_m2": 5.39, "asymmetry": 0.0, "Vzz_axis": "along c (towards a neighbouring La)", "isotope": "63Cu", "quadrupole_coupling_size_MHz": 28.6, "highest_NQR_line_MHz": 14.3}}}, "structure": {"cell": {"a": 4.554, "c": 9.292}, "sites": [["La", "2c", "1/3", "2/3", 0.25], ["Mg", "2a", 0, 0, 0], ["Cu", "4f", "1/3", "2/3", 0.5599]], "relaxed_in": "r²SCAN", "starting_structure": "a calculated one from the Materials Project"}, "ground_state": {"method": "r²SCAN", "program": "dft", "energy_above_hull_meV_per_atom": 29, "magnetic_order": "none"}, "notes_on_the_results": {"notes": ["By Löwdin's projections, Cu's d orbitals hold 9.76 electrons, and dxy + dx²−y² − (dxz + dyz)/2 − dz² is +0.02, with z along the axis of Vzz. These counts move charge from anions to cations, so they compare only between sites with like neighbours, and to about 0.03 electron. A positive imbalance makes Vzz more positive, but uneven p orbitals, which aren't counted, often outweigh it.", "At La and Mg, a coarser mesh of k-points may change the gradient by up to a quarter, or by 0.04 × 10²¹ V/m² where it is small.", "The remaining notes are on the crystal's structure and ground state.", "Learned potentials relaxed some other structures of this formula and put them higher, and DFT didn't calculate them, so one may still be lower."]}, "run_times": {"this_property": ["r²SCAN single point with electric field gradients (8 atoms, 2,916 k-points): 14 s on 16 vCPUs (Intel Xeon).", "r²SCAN single point with electric field gradients (8 atoms, 1,372 k-points): 22 s on 4 vCPUs (Intel Xeon).", "r²SCAN single point (8 atoms, 726 k-points): 17 s on 4 vCPUs (Intel Xeon).", "Together these used 6.3 vCPU-minutes."]}}